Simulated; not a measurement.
{"formula": "Pd8As2P", "space_group": "C2/m", "property": "relaxed structure and formation energy", "method": {"name": "r²SCAN", "program": "dft", "known_error": "On compounds other than oxides and halides in our tests, it missed measured formation enthalpies by 0.06 eV per atom and volumes by 1.6% on average. Its competing phases and elements may have used any of our builds. Put on one zero, their energies agreed within 0.13 meV per atom in nine of ten, but about one magnetic run in fifty ended in another state."}, "notes": ["A learned potential took the relaxation's first steps, and DFT finished it. No distortion of lower symmetry was looked for, except any that an order of spins or orbitals brings, so the crystal may be unstable against one.", "The hull is built from a list of measured and predicted phases of these elements, in the same method. Most of those were relaxed by a learned potential and then loosely by DFT, which in a few left the potential's cell as it was.", "In our tests the cohesive energies of 22 transition metals missed by 0.4 eV per atom on average, and a compound carries its elements' errors in proportion.", "The states at the Fermi level are averaged over about 0.1 eV.", "A label such as Pd1 counts that element's sites, in the structure's order.", "Our list of phases has no other structure of this formula, so none was compared."], "values": {"formation_energy_eV_per_atom": -0.397, "energy_above_hull_meV_per_atom": 28, "cohesive_energy_eV_per_atom": 4.21, "band_gap_eV": 0.0, "states_at_fermi_level_per_eV_per_atom": 0.28, "unenhanced_sommerfeld_coefficient_mJ_per_K2_per_mol_of_atoms": 0.65, "density_g_per_cm3": 10.31, "volume_Å3_per_atom": 15.12, "magnetic_order": "none", "dimensions_of_bonding": 3, "is_polar": false, "nearest_neighbours_Å": {"Pd–P": 2.39, "Pd–As": 2.4}, "neighbours": {"Pd1": "1 P at 2.39 Å, 2 As at 2.62 Å and 7 Pd at 2.75 to 2.97 Å", "Pd2": "3 As (1 at 2.50 and 2 at 2.65 Å), 1 P at 2.54 Å and 8 Pd at 2.76 to 3.08 Å [PdAs₃P tetrahedron, angles 101 to 125°]", "Pd3": "3 As (1 at 2.40 and 2 at 2.72 Å) and 9 Pd at 2.81 to 3.10 Å", "Pd4": "1 As at 2.45 Å, 2 P at 2.45 Å and 6 Pd (5 at 2.71 to 2.76 and 1 at 3.10 Å)", "As": "9 Pd at 2.40 to 2.72 Å", "P": "8 Pd (2 at 2.39, 4 at 2.45 and 2 at 2.54 Å) [PPd₈ cube]"}, "lowest_mixture_of_other_formulas": [{"formula": "Pd5As2", "space_group": "P6_3", "share_of_atoms": 0.636, "formation_energy_eV_per_atom": -0.376, "structure_is_by_analogy": true}, {"formula": "Pd3P", "space_group": "Pnma", "share_of_atoms": 0.364, "formation_energy_eV_per_atom": -0.509, "structure_is_from": "the Materials Project"}], "energy_above_that_mixture_meV_per_atom": 28}, "structure": {"cell": {"a": 14.672, "b": 4.096, "c": 5.911, "beta": 110.57}, "sites": [["Pd", "4i", 0.0862, 0, 0.4274], ["Pd", "4i", 0.1674, 0, 0.9635], ["Pd", "4i", 0.2976, 0, 0.6909], ["Pd", "4i", 0.4667, 0, 0.1864], ["As", "4i", 0.3246, 0, 0.3132], ["P", "2a", 0, 0, 0]], "relaxed_in": "r²SCAN", "before_relaxation": {"source": "a calculated one from the Alexandria database", "space_group": "C2/m", "cell": {"a": 14.573, "b": 4.158, "c": 5.974, "beta": 110.47}, "sites": [["Pd", "4i", 0.0877, 0, 0.4309], ["Pd", "4i", 0.1653, 0, 0.9618], ["Pd", "4i", 0.2995, 0, 0.6965], ["Pd", "4i", 0.4694, 0, 0.1926], ["As", "4i", 0.3236, 0, 0.3142], ["P", "2a", 0, 0, 0]]}}, "notes_on_the_results": {"notes": ["Through its 1 to 3 As and 0 to 2 P, each Pd shares edges with 2 to 6 Pd, and corners with 16 to 19 Pd (Pd–P/As–Pd 65 to 180°).", "The formation energy is relative to fcc Pd (ferromagnetic in r²SCAN, unlike the real metal; the moments lower that metal by about 10 meV per Pd atom), black As (not its usual form) and black P (measured enthalpies usually start from red P or else from white P, which lies higher).", "The relaxed crystal is itself among the listed phases, one from Alexandria.", "No lower state came from starting with parallel spins."]}, "run_times": {"relaxation_and_ground_state": ["The learned potential PET-MAD, first guess at the structure, which DFT may not use (11 atoms): 12 s on 4 vCPUs (Intel Xeon).", "r²SCAN single point, 2 runs (11 atoms): 17 s (200 k-points, light settings) and 20 s (60 k-points, spin-polarised) on 4 vCPUs (AMD EPYC).", "r²SCAN single point, 3 runs (11 atoms): from 11 s (200 k-points, spin-polarised, light settings) to 18 s (560 k-points) on 16 vCPUs (AMD EPYC), summing to 40 s.", "r²SCAN relaxation (11 atoms, 243 k-points, 7 steps): 18 s on 16 vCPUs (AMD EPYC).", "r²SCAN single point with band energies (11 atoms, 315 k-points, bands at 372 k-points): 21 s on 16 vCPUs (AMD EPYC).", "Together these used 24 vCPU-minutes."]}}